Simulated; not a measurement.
{"formula": "Na2AgMgBr5", "space_group": "Cmc2_1", "property": "relaxed structure and formation energy", "method": {"name": "r²SCAN+rVV10", "program": "dft"}, "notes": ["The hull is built from a list of measured and predicted phases of these elements, in the same method. Most of those were relaxed by a learned potential and then loosely by DFT, which in a few left the potential's cell as it was.", "In our tests the cohesive energies of 22 transition metals missed by 0.4 eV per atom on average, and a compound carries its elements' errors in proportion.", "A label such as Na1 counts that element's sites, in the structure's order.", "The formation energy is relative to bcc Na, fcc Ag, hcp Mg and solid Br₂.", "Our list of phases has no other structure of this formula, so none was compared.", "r²SCAN+rVV10 puts Cu's and Ag's filled d levels too high, so such a compound's gap is typically 1 to 2 eV too narrow, and can close."], "caution": "Some of these results are doubtful; see the notes after them.", "structure": {"cell": {"a": 3.972, "b": 17.363, "c": 13.83}, "sites": [["Na", "4a", 0, 0.077, 0], ["Na", "4a", 0, 0.1241, 0.3386], ["Ag", "4a", 0, 0.441, 0.2082], ["Mg", "4a", 0, 0.2382, 0.6126], ["Br", "4a", 0, 0.0875, 0.5801], ["Br", "4a", 0, 0.2475, 0.9789], ["Br", "4a", 0, 0.2774, 0.2443], ["Br", "4a", 0, 0.3874, 0.6488], ["Br", "4a", 0, 0.4999, 0.3801]], "relaxed_in": "r²SCAN+rVV10", "before_relaxation": {"source": "a calculated one from the Alexandria database", "space_group": "Cmc2_1", "cell": {"a": 4.066, "b": 17.766, "c": 14.755}, "sites": [["Na", "4a", 0, 0.0663, 0], ["Na", "4a", 0, 0.0984, 0.2891], ["Ag", "4a", 0, 0.4186, 0.2219], ["Mg", "4a", 0, 0.2494, 0.6112], ["Br", "4a", 0, 0.0974, 0.5985], ["Br", "4a", 0, 0.2363, 0.9917], ["Br", "4a", 0, 0.2591, 0.2412], ["Br", "4a", 0, 0.4004, 0.6398], ["Br", "4a", 0, 0.4977, 0.3737]]}}, "values": {"formation_energy_eV_per_atom": -1.417, "energy_above_hull_meV_per_atom": 50, "cohesive_energy_eV_per_atom": 3.05, "band_gap_eV": 3.15, "gap_is_direct": true, "least_direct_gap_eV": 3.15, "density_g_per_cm3": 4.02, "volume_Å3_per_atom": 26.49, "magnetic_order": "none", "dimensions_of_bonding": 3, "is_polar": true, "nearest_neighbours_Å": {"Ag–Br": 2.59, "Mg–Br": 2.64, "Na–Br": 2.91}, "neighbours": {"Na1": "6 Br at 2.91 to 3.06 Å [NaBr₆ octahedron, angles 77 to 114°]", "Na2": "8 Br at 2.96 to 3.56 Å", "Ag": "5 Br at 2.59 to 3.09 Å [distorted AgBr₅ trigonal bipyramid]", "Mg": "6 Br at 2.64 to 2.72 Å [MgBr₆ octahedron, angles 86 to 94°]", "Br1": "1 Mg at 2.66 Å, 2 Ag at 2.71 Å and 2 Na at 3.06 and 3.40 Å", "Br2": "2 Mg at 2.72 Å and 3 Na (1 at 2.97 and 2 at 3.56 Å)", "Br3": "2 Mg at 2.71 Å, 1 Ag at 2.88 Å and 1 Na at 2.96 Å", "Br4": "1 Mg at 2.64 Å, 4 Na (2 at 2.93 and 2 at 3.30 Å) and 1 Ag at 3.09 Å", "Br5": "1 Ag at 2.59 Å and 4 Na (2 at 2.91 and 2 at 2.99 Å)"}, "shortest_distances_of_other_pairs_Å": {"Ag–Mg": 3.92, "Na–Na": 3.97, "Ag–Ag": 3.97, "Mg–Mg": 3.97}, "lowest_mixture_of_other_formulas": [{"formula": "NaBr", "space_group": "Fm-3m", "share_of_atoms": 0.444, "formation_energy_eV_per_atom": -1.8, "structure_is_from": "the Materials Project"}, {"formula": "MgBr2", "space_group": "P-3m1", "share_of_atoms": 0.333, "formation_energy_eV_per_atom": -1.71, "structure_is_from": "the Materials Project"}, {"formula": "AgBr", "space_group": "Fm-3m", "share_of_atoms": 0.222, "formation_energy_eV_per_atom": -0.436, "structure_is_from": "the Materials Project"}], "energy_above_that_mixture_meV_per_atom": 50}, "notes_on_the_results": {"notes": ["DFT reaches this structure both by itself and after a learned potential has taken the relaxation's first steps. No distortion of lower symmetry was looked for, except any that an order of spins or orbitals brings, so the crystal may be unstable against one.", "The crystal's relaxation moved far from the starting structure.", "Through its 6 Br, Na1 shares a face with 1 Na, edges with 3 Na, 2 Ag and 2 Mg, and corners with 6 Na (Na–Br–Na 133 to 169°), 2 Ag and 1 Mg. Through its 8 Br, Na2 shares faces with 3 Na and 1 Mg, edges with 1 Na, 2 Ag and 2 Mg, and corners with 6 Na, 3 Ag and 2 Mg. Through its 5 Br, Ag shares edges with 4 Na and 2 Mg, and corners with 5 Na, 2 Ag (Ag–Br–Ag 94°) and 1 Mg. Through its 6 Br, Mg shares a face with 1 Na, edges with 4 Na, 2 Ag and 2 Mg, and corners with 3 Na and 1 Ag.", "No moments survive from a start with parallel spins.", "The band gap is direct, at Γ."], "on_the_method": {"known_error": "On compounds with a large volume per atom in our tests, it missed measured formation enthalpies by 0.06 eV per atom and volumes by 1.7% on average. Its competing phases and elements may have used any of our builds. Put on one zero, their energies agreed within 0.13 meV per atom in nine of ten, but about one magnetic run in fifty ended in another state."}}, "run_times": {"relaxation_and_ground_state": ["The learned potential PET-MAD, first guess at the structure, which DFT may not use (18 atoms): 10 s on 4 vCPUs (Intel Xeon).", "r²SCAN+rVV10 single point, 2 runs (18 atoms, 20 k-points, spin-polarised): 45 to 49 s each on 4 vCPUs (Intel Xeon).", "r²SCAN+rVV10 single point (18 atoms, 96 k-points): 9 s on 16 vCPUs (Intel Xeon).", "r²SCAN+rVV10 relaxation, 3 runs (18 atoms): from 7 s (20 k-points, 2 steps) to 18 s (12 k-points, 8 steps) on 16 vCPUs (Intel Xeon), summing to 39 s.", "r²SCAN+rVV10 single point with band energies, 2 runs (18 atoms, 20 k-points): 10 s (bands at 13 k-points) and 11 s (bands at 52 k-points) on 16 vCPUs (Intel Xeon).", "Together these used 25 vCPU-minutes."]}}